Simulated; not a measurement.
{"formula": "AgNi2F6", "space_group": "P4_2/mnm", "property": "magnetic ground state among collinear orders", "method": {"name": "r²SCAN+U (U = 2.4 eV on Ni)", "program": "dft", "known_error": "On oxides and halides with a U in our tests, it told rightly whether a magnet has a net moment or is an antiferromagnet in 158 of 184, missed measured ordered moments by 0.3 μB on average, and gave an order to 10 of 11 that really have none. Its competing phases and elements may have used one too. Put on one zero, their energies agreed within 0.13 meV per atom in nine of ten, but about one magnetic run in fifty ended in another state."}, "notes": ["The moments are spins alone, and a site's is that within a sphere whose radius is about 0.4 of its atom's shortest bond.", "A label such as F1 counts that element's sites, in the structure's order."], "caution": "Some of these results are doubtful; see the notes after them.", "structure": {"cell": {"a": 4.727, "c": 9.803}, "sites": [["Ag", "2a", 0, 0, 0], ["Ni", "4e", 0, 0, 0.3311], ["F", "4f", 0.3137, 0.3137, 0], ["F", "8j", 0.2942, 0.2942, 0.3168]], "relaxed_in": "r²SCAN+U (U = 2.4 eV on Ni)", "starting_structure": "a calculated one from the Alexandria database"}, "values": {"magnetic_order": "antiferromagnetic", "kind_of_order_is_decided_in_this_method": true, "net_moment_μB_per_formula_unit": 0.0, "site_moments_μB": {"Ag": [0.57, -0.57], "Ni": [1.73, -1.73], "F1": [0.06, -0.06], "F2": [0.04, -0.04]}, "list_of_orders": [{"order": "the ground state's order (spins opposed in none of the Ag–Ni pairs at 3.27 Å, none of the Ni–Ni pairs at 3.35 Å and all at 3.70 Å)", "energy_meV_per_magnetic_atom": -33}, {"order": "spins opposed in half of the Ag–Ni pairs at 3.27 Å, all of the Ni–Ni pairs at 3.35 Å and all at 3.70 Å", "energy_meV_per_magnetic_atom": -27}, {"order": "spins opposed in none of the Ag–Ni pairs at 3.27 Å, all of the Ni–Ni pairs at 3.35 Å and half at 3.70 Å", "energy_meV_per_magnetic_atom": -25}, {"order": "spins opposed in all of the Ag–Ni pairs at 3.27 Å, all of the Ni–Ni pairs at 3.35 Å and half at 3.70 Å", "energy_meV_per_magnetic_atom": -21}, {"order": "Ag opposed to Ni (spins opposed in all of the Ag–Ni pairs at 3.27 Å, none of the Ni–Ni pairs at 3.35 Å and none at 3.70 Å)", "energy_meV_per_magnetic_atom": -17.7}, {"order": "parallel spins", "energy_meV_per_magnetic_atom": 0}]}, "ground_state": {"method": "r²SCAN+U", "program": "dft", "energy_above_hull_meV_per_atom": 43}, "notes_on_the_results": {"notes": ["By their coarse meshes of k-points, the list's energies can be several meV off.", "Spins are parallel out to 3.31 Å, and opposed in all of the Ni–Ni pairs at 3.70 Å and in all of the Ag–Ni pairs at 3.73 Å. The spins form alternating (100) layers, 2.4 Å apart.", "This is the lowest state found from 18 collinear starts. The list's distances and energies, per Ag or Ni atom, are from rougher runs with fewer k-points, on the structure relaxed from parallel spins. With the two compared states relaxed and with the full k-points, this state lies 34 meV per Ag or Ni atom below parallel spins. The list leaves out further states, from −23 up.", "The electrons with a U may settle in several states, and this is the lowest that a search found in this cell.", "The crystal has moments on Ag, which has no U, and in our tests on such compounds the gap in r²SCAN+U was typically a third of HSE06's."]}}